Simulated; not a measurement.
{"formula": "Ga2Sn2S5", "space_group": "Pna2_1", "property": "relaxed structure and ground state", "method": {"name": "HSEsol", "program": "dft", "in_general": "The crystal is relaxed with density functional theory in a plane-wave PAW code, using HSEsol, a hybrid of PBEsol with a quarter of exact exchange at short range, with spin. DFT starts from a learned potential's guess (PET-MAD or PET-OMat) where that lies near the starting structure, and from the starting structure too where the guess goes far. A few collinear magnetic orders are tried wherever a moment survives, and the relaxation keeps the starting symmetry unless such an order lowers it. All this is at 0 K, for perfectly ordered crystals, without zero-point energy, spin–orbit coupling, a Hubbard U or long-range dispersion forces. Here r²SCAN relaxes each crystal first and searches its magnetic orders. HSEsol then relaxes it again on a coarser k-mesh, and its energy is corrected to the usual mesh by the change that r²SCAN shows between the two. In HSE06, where we tested it, that leaves an error of about 2 meV per atom in an insulator, and up to 20 in a metal. Where both functionals give a crystal no moments and a gap of over 0.15 eV, and r²SCAN shows that the coarser mesh displaces its structure, that is corrected in the same way.", "caveats": ["HSEsol keeps HSE06's screening length, which HSE06's authors chose partly by its agreement with 13 solids' measured band gaps, and this crystal may have been among them."]}, "values": {"volume_Å3_per_atom": 23.09, "density_g_per_cm3": 4.29, "formation_energy_eV_per_atom": -0.664, "band_gap_eV": 2.13, "least_direct_gap_eV": 2.19, "magnetic_order": "none"}, "structure": {"cell": {"a": 12.369, "b": 6.217, "c": 10.811}, "sites": [["Ga", "4a", 0.1809, 0.1479, 0], ["Ga", "4a", 0.2325, 0.6409, 0.1681], ["Sn", "4a", 0.0199, 0.4466, 0.526], ["Sn", "4a", 0.0433, 0.0487, 0.3014], ["S", "4a", 0.0039, 0.1396, 0.0594], ["S", "4a", 0.0603, 0.6403, 0.2455], ["S", "4a", 0.1706, 0.9688, 0.8163], ["S", "4a", 0.2123, 0.4888, 0.6453], ["S", "4a", 0.2271, 0.4934, 0.9784]], "relaxed_in": "HSEsol", "starting_structure": "a measured one from the Crystallography Open Database", "before_relaxation": {"space_group": "Pna2_1", "cell": {"a": 12.41, "b": 6.22, "c": 10.88}, "sites": [["Ga", "4a", 0.1804, 0.145, 0], ["Ga", "4a", 0.2321, 0.6374, 0.1695], ["Sn", "4a", 0.0212, 0.4455, 0.527], ["Sn", "4a", 0.0452, 0.0508, 0.3004], ["S", "4a", 0.0031, 0.138, 0.0578], ["S", "4a", 0.0595, 0.6377, 0.246], ["S", "4a", 0.1711, 0.964, 0.8156], ["S", "4a", 0.2142, 0.4879, 0.6471], ["S", "4a", 0.2271, 0.4934, 0.9778]]}}, "measured": ["Measured at an unlisted temperature: a = 12.410 Å, b = 6.220 Å and c = 10.880 Å (Acta Crystallographica C 39, 814, 1983; COD 2020143). The relaxed volume is 1.0% smaller. In the measured cell, the relaxed fractional coordinates put every atom within 0.04 Å of its measured place."], "notes_on_the_results": {"notes": ["Relaxed Ga₂Sn₂S₅: space group Pna2_1, 36 atoms in the primitive cell, 23.09 Å³ per atom, 4.29 g/cm³", "Neighbours: Ga1 and Ga2 have 4 S at 2.24 to 2.29 Å [GaS₄ tetrahedron, angles 100 to 118°]. Sn1 has 5 S (3 at 2.61 to 2.72 and 2 at 3.12 to 3.30 Å) [1 more S at 3.67 Å]. Sn2 has 4 S (3 at 2.62 to 2.72 and 1 at 3.08 Å) [SnS₄, all to one side, with angles of 75 to 156°; 2 more S at 3.44 to 3.48 Å]. S1 and S2 have 1 Ga at 2.28 to 2.29 Å and 3 Sn (2 at 2.61 to 2.72 and 1 at 3.08 to 3.30 Å). S3 and S4 have 2 Ga at 2.27 to 2.28 Å (108 to 111° apart) and 1 Sn at 2.65 to 2.72 Å. S5 has 2 Ga at 2.24 and 2.25 Å (108° apart) and 1 Sn at 3.12 Å. The shortest Sn–Sn distance is 3.48 Å, Ga–Sn 3.52 Å and Ga–Ga 3.62 Å.", "Formation energy: −0.664 eV per atom, from α-Ga (space group Cmce), grey Sn (space group Fd-3m) and orthorhombic S₈ (space group Fddd).", "Magnetism: no moments.", "r²SCAN had relaxed the crystal to 24.22 Å³ per atom.", "Band gap (HSEsol): 2.13 eV, indirect, from a point near k = (0, 0.21, 0) to a point near k = (0.33, 0.33, 0). At their nearest, the two edges' k-points lie 0.21 Å⁻¹ apart. The least direct gap is 2.19 eV, at a point near k = (0, 0.29, 0). On this structure r²SCAN's gap is 1.87 eV, and its least direct gap is 1.93 eV. Here k is in the reciprocal axes of the conventional cell."]}, "run_times": {"this_calculation": ["The learned potential PET-MAD, first guess at the structure, which DFT may not use (36 atoms): 17 s on 4 vCPUs (AMD EPYC).", "r²SCAN single point, 3 runs (36 atoms): from 21 s (12 k-points, spin-polarised) to 28 s (54 k-points) on 16 vCPUs (AMD EPYC), summing to 71 s.", "r²SCAN single point (36 atoms, 12 k-points): 29 s on 4 vCPUs (Intel Xeon).", "r²SCAN relaxation (36 atoms, 12 k-points, 6 steps): 23 s on 16 vCPUs (AMD EPYC).", "HSEsol relaxation (36 atoms, 12 k-points, 8 steps): 22 min on 32 vCPUs (AMD EPYC).", "r²SCAN single point with band energies, 3 runs (36 atoms, 12 k-points): from 14 s (bands at 7 k-points) to 35 s (bands at 48 k-points) on 16 vCPUs (AMD EPYC), summing to 76 s.", "HSEsol single point with band energies (36 atoms, 8 k-points, bands at 4 k-points): 3.5 min on 32 vCPUs (AMD EPYC).", "Together these used 15 vCPU-hours."]}}